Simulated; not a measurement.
{"formula": "Pd8Al2B", "space_group": "C2/m", "property": "plasma frequency and Fermi velocity", "method": {"name": "r²SCAN", "program": "The DFT code and BoltzTraP2 26.3.1", "known_error": "In our tests on 28 metals, its plasma frequencies missed the measured ones by 13% in the median and were mostly too high, most of all in the magnets Fe and FeSn, at 1.7 and 2.6 times the measured."}, "notes": ["BoltzTraP2 interpolated the bands from 2731 irreducible k-points. The sums over the Fermi surface are at 300 K, without spin–orbit coupling. The plasma frequency is Drude's, unscreened. All electrons are taken to have one mean free path λ, which isn't calculated. Correlations that make electrons heavier are left out."], "values": {"plasma_frequency_eV": 4.55, "rms_fermi_velocity_1e5_m_per_s": 5.64, "resistivity_times_mean_free_path_1e-16_ohm_m2": 14.1, "lowest_plasma_frequency_eV": 4.33, "highest_plasma_frequency_eV": 4.73, "resistivity_times_mean_free_path_along_best_axis_1e-16_ohm_m2": 12.9, "resistivity_times_mean_free_path_along_worst_axis_1e-16_ohm_m2": 15.7}, "structure": {"cell": {"a": 14.216, "b": 4.308, "c": 5.421, "beta": 111.31}, "sites": [["Pd", "4i", 0.0969, 0, 0.3995], ["Pd", "4i", 0.1421, 0, 0.9397], ["Pd", "4i", 0.2946, 0, 0.7203], ["Pd", "4i", 0.4837, 0, 0.2296], ["Al", "4i", 0.3212, 0, 0.2934], ["B", "2a", 0, 0, 0]], "relaxed_in": "r²SCAN", "starting_structure": "a calculated one from the Alexandria database"}, "ground_state": {"method": "r²SCAN", "program": "dft", "energy_above_hull_meV_per_atom": 86, "magnetic_order": "none"}, "notes_on_the_results": {"notes": ["The plasma frequency is 4.73 eV at 10° from the normal to the bc plane, 4.57 along b and 4.33 at 10° from c, with a root mean square of 4.55. On their own k-mesh, these sums have 0.35 states per eV and atom at the Fermi level.", "The resistivity times λ is 12.9 × 10⁻¹⁶ Ω m² at 6° from the normal to the bc plane, 14.1 along b and 15.7 at 6° from c, with a harmonic mean of 14.1."]}, "run_times": {"this_property": ["r²SCAN single point with band energies, 10 runs (11 atoms, 336 k-points): from 10 s (bands at 137 k-points) to 35 s (bands at 505 k-points) on 16 vCPUs, summing to 3.5 min.", "BoltzTraP2, band interpolation and Boltzmann transport, 4 runs (11 atoms, 7 bands): from 6 s (137 irreducible k-points) to 43 s (2,731 irreducible k-points) on 4 vCPUs (AMD EPYC), summing to 65 s.", "Together these used 60 vCPU-minutes."]}}